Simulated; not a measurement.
{"formula": "MgZnO2", "space_group": "P3m1", "property": "effective masses", "method": {"name": "r²SCAN without spin–orbit coupling or phonons, as the bare bands' conductivity masses, averaged over each edge's carriers at 300 K", "program": "The DFT code and BoltzTraP2 26.3.1", "known_error": "We have no test on bands as narrow as its holes', whose masses depend strongly on the functional, and whose real carriers often hop as small polarons, while in our tests the electrons' masses of 12 semiconductors were 8% off HSE06's."}, "notes": ["A carrier's mass is the harmonic mean over directions.", "The distance to the next band is the least at one k-point, among the states within 0.1 eV of the edge.", "The remaining notes are on the crystal's structure and ground state.", "The gap of an oxide of Zn, Cd, In or tetravalent Sn in r²SCAN is often half the real one."], "caution": "The crystal's structure or ground state is in some doubt; see the notes after the results.", "structure": {"cell": {"a": 3.092, "c": 5.162}, "sites": [["Mg", "1a", 0, 0, 0], ["Zn", "1b", "1/3", "2/3", 0.4734], ["O", "1b", "1/3", "2/3", 0.834], ["O", "1c", "2/3", "1/3", 0.2823]], "relaxed_in": "r²SCAN", "starting_structure": "a calculated one from the Alexandria database"}, "values": {"electron_mass_mₑ": 0.29, "electron_masses_by_direction_mₑ": {"in the ab plane": 0.3, "along c": 0.28}, "electron_density_of_states_mass_mₑ": 0.29, "effective_density_of_conduction_states_at_300_K_per_cm3": 3.8e+18, "conduction_bottom_at": "Γ", "distance_to_the_next_conduction_band_eV": "over 5", "hole_mass_mₑ": 3.5, "hole_masses_by_direction_mₑ": {"in the ab plane": 4.1, "along c": 2.8}, "hole_density_of_states_mass_mₑ": 5.6, "effective_density_of_valence_states_at_300_K_per_cm3": 3.4e+20, "valence_top_at": "Γ", "distance_to_the_next_valence_band_eV": 0.0}, "ground_state": {"method": "r²SCAN", "program": "dft", "energy_above_hull_meV_per_atom": 89, "magnetic_order": "none"}, "notes_on_the_results": {"notes": ["Electrons, whose edge lies at Γ: 0.30 mₑ in the ab plane and 0.28 along c, with a harmonic mean of 0.29. Their density-of-states mass, with all bands and valleys, is 0.29 mₑ. At the edge's own wavevector, the next band lies 5.65 eV higher. Among the states within 0.1 eV of the edge, that vertical distance falls to about 5.50 eV.", "Two bands meet at the valence top.", "The remaining notes are on the crystal's structure and ground state.", "Another structure of this formula, one from the Materials Project in space group R-3m, lies 39 meV per atom below the crystal."]}, "run_times": {"this_property": ["r²SCAN single point with band energies, 5 runs (4 atoms, 243 k-points): from 5 s (bands at 48 k-points) to 9 s (bands at 320 k-points) on 4 vCPUs (AMD EPYC), summing to 34 s.", "BoltzTraP2, band interpolation and Boltzmann transport (4 atoms, 4 bands, 352 irreducible k-points): 14 s on 4 vCPUs (AMD EPYC).", "Together these used 3.2 vCPU-minutes."]}}